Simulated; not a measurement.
{"formula": "K4Ce3VO8", "space_group": "R-3m", "property": "plasma frequency and Fermi velocity", "method": {"name": "r²SCAN+U (U = 1 eV on Ce and 1 eV on V)", "program": "The DFT code and BoltzTraP2 26.3.1", "known_error": "In our tests on 28 metals, its plasma frequencies missed the measured ones by 13% in the median and were mostly too high, most of all in the magnets Fe and FeSn, at 1.7 and 2.6 times the measured."}, "notes": ["BoltzTraP2 interpolated the bands from 231 irreducible k-points. The sums over the Fermi surface are at 300 K, without spin–orbit coupling. The plasma frequency is Drude's, unscreened. All electrons are taken to have one mean free path λ, which isn't calculated. Correlations that make electrons heavier are left out.", "These figures depend on the U, and this method can leave a real Mott insulator metallic.", "These are the figures of the magnetic order that is given, and can change much with that order.", "Where Ce's 4f states lie at the Fermi level, their correlation can make the real velocity and plasma frequency far lower.", "The remaining notes are on the crystal's structure and ground state.", "r²SCAN+U can choose the wrong magnetic order, or give one to a crystal that really has none."], "caution": "Some of these results are doubtful; see the notes after them.", "values": {"plasma_frequency_eV": 0.28, "rms_fermi_velocity_1e5_m_per_s": 0.24, "resistivity_times_mean_free_path_1e-16_ohm_m2": 200, "lowest_plasma_frequency_eV": 0.05, "highest_plasma_frequency_eV": 0.34, "resistivity_times_mean_free_path_along_best_axis_1e-16_ohm_m2": 138, "resistivity_times_mean_free_path_along_worst_axis_1e-16_ohm_m2": null, "spin_polarisation_of_current_percent": 100}, "structure": {"cell": {"a": 7.041, "c": 18.551}, "sites": [["K", "3a", 0, 0, 0], ["K", "9e", 0.5, 0, 0], ["Ce", "9d", 0.5, 0, 0.5], ["V", "3b", 0, 0, 0.5], ["O", "6c", 0, 0, 0.2318], ["O", "18h", 0.1646, 0.8354, 0.5625]], "relaxed_in": "r²SCAN+U (U = 1 eV on Ce and 1 eV on V)", "starting_structure": "a calculated one from the Alexandria database"}, "ground_state": {"method": "r²SCAN+U", "program": "dft", "energy_above_hull_meV_per_atom": 86, "magnetic_order": "ferromagnetic", "kind_of_order_is_decided_in_this_method": false}, "notes_on_the_results": {"notes": ["The plasma frequency is 0.34 eV in the ab plane and 0.05 along c, with a root mean square of 0.28.", "The resistivity times λ is 138 × 10⁻¹⁶ Ω m² in the ab plane and 1800 along c, with a harmonic mean of 200. A product of over 999 isn't given as a value, since it is only rough, and the k-mesh's noise can make it far too low.", "The mean plasma frequency is 0.28 eV for the majority spin and 0.00 eV for the minority spin, which add in squares. In these sums the two spins have 0.84 and 0.00 states per eV and atom. With one relaxation time, the current's spin polarisation is 100%, in favour of the majority spin.", "A plasma frequency under 0.2 eV may be mostly the k-mesh's noise.", "The remaining notes are on the crystal's structure and ground state.", "The lowest calculated mixture of competing phases rests on the fitted energy of V, with which that metal's compounds are usually off by 0.1 eV for each of its atoms, and seldom by over 0.3. Alloys and other metal-rich compounds of V are left out in r²SCAN+U, and one of them might lower the mixture.", "The magnetic order is undecided, since the lowest states are too close to rank with confidence.", "The ground state's Fermi level lies less than 0.1 eV below a gap of about 1.4 eV, with 1 hole between them for every 16 atoms.", "The crystal comes out as a metal with its U, which suits insulators: a U favours moments, and an order of charges or orbitals that would open a gap can be missed."]}, "run_times": {"this_property": ["r²SCAN+U single point with band energies, 5 runs (16 atoms, 1,024 k-points, spin-polarised): from 83 s to 3.6 min (both of those: bands at 320 k-points) on 16 vCPUs, summing to 13 min.", "BoltzTraP2, band interpolation and Boltzmann transport, 3 runs (16 atoms, 4 bands): from 2 s (231 irreducible k-points) to 3 s (94 irreducible k-points) on 4 vCPUs (AMD EPYC), summing to 8 s.", "Together these used 3.4 vCPU-hours."]}}